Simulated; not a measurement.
{"formula": "Zr3MnGa3", "space_group": "C2/m", "property": "orbital make-up of the electronic states", "method": {"name": "r²SCAN, with Löwdin's projections of the states", "program": "our DFT code", "known_error": "In our tests on 61 crystals, our DFT code and VASP agreed within 0.05 eV on a centre and 1 point on a share nine times in ten, but another choice of orbitals often changes a share by 10 to 60% of itself, and typically moves a centre by 0.1 eV, or by 0.3 for an early metal's d and 0.7 for a metal's p."}, "notes": ["Our DFT code projects the states on free atoms' orbitals, made orthogonal by Löwdin's method, and our own script averages over energy, so counts and shares are approximate.", "A shell's centre is the mean energy of the middle 80% of its filled states, over all its element's atoms, and its marks are the means around their 10% and 90% points. Its count includes its share of the bonds, so a formally empty shell has one too.", "Energies are from the Fermi level, and states are counted down to −12 eV, or −17 for Zr 4d, Ga 4s and Ga 4p. A shell may have gaps between its marks, so its centre is a mean and needn't be a level. Weight in a distant band can pull a mark far out, and the centre too.", "Densities of states are of both spins, and are converged to about 5%, except beside narrow peaks and in dips. Those at the Fermi level are averaged over about 0.1 eV, so beside a steep edge they take in its tail.", "The rest of the states lies in shells that aren't named, such as most elements' outer s, or in no orbital, as between the atoms. Most metals' empty p shells aren't projected on, so their neighbours' counts and shares take in part of that weight.", "The remaining notes are on the crystal's structure and ground state.", "r²SCAN can give a metal moments that are too large, or that the real one lacks, and can choose the wrong order."], "values": {"filled_shells": {"Zr 4d": {"electrons_per_atom": 3.0, "centre_eV": -1.56, "lower_mark_eV": -5.0, "upper_mark_eV": -0.3}, "Mn 3d": {"electrons_per_atom": 5.5, "centre_eV": -2.87, "lower_mark_eV": -4.0, "upper_mark_eV": -0.9}, "Ga 4s": {"electrons_per_atom": 1.1, "centre_eV": -6.68, "lower_mark_eV": -8.7, "upper_mark_eV": -3.0}, "Ga 4p": {"electrons_per_atom": 2.5, "centre_eV": -2.35, "lower_mark_eV": -5.8, "upper_mark_eV": -0.7}}, "states_at_the_fermi_level_per_eV_per_atom": 0.47, "mean_states_per_eV_per_atom_in_ranges_from_the_fermi_level": {"−1.5 to 0 eV": 0.91, "−0.3 to 0 eV": 0.67, "0 to 0.3 eV": 0.42, "0 to 1.5 eV": 0.55}, "shares_at_the_fermi_level_percent": {"Zr 4d": 66, "Ga 4p": 15, "Mn 3d": 14, "Ga 4s": 1, "the rest": 5}, "states_at_the_fermi_level_per_eV_per_atom_of_its_element": {"Zr 4d": 0.71, "Mn 3d": 0.46, "Ga 4s": 0.009, "Ga 4p": 0.16}}, "structure": {"cell": {"a": 10.358, "b": 4.007, "c": 13.292, "beta": 109.65}, "sites": [["Zr", "4i", 0.0145, 0, 0.3733], ["Zr", "4i", 0.1072, 0, 0.923], ["Zr", "4i", 0.2409, 0, 0.2279], ["Mn", "4i", 0.2639, 0, 0.5986], ["Ga", "4i", 0.3751, 0, 0.4534], ["Ga", "4i", 0.3833, 0, 0.9254], ["Ga", "4i", 0.474, 0, 0.7708]], "relaxed_in": "r²SCAN", "starting_structure": "a calculated one from the Alexandria database"}, "ground_state": {"method": "r²SCAN", "program": "our DFT code", "energy_above_hull_meV_per_atom": 25, "magnetic_order": "antiferromagnetic"}, "notes_on_the_results": {"notes": ["Within 1.5 eV of the Fermi level the density of states, per eV and atom and averaged over about 0.1 eV, is highest (1.18) at −1.30 eV. It stays above half of that from −1.93 to −0.08 eV, which reaches beyond those 1.5 eV. Within 1.5 eV of the Fermi level it is lowest (0.41) at +0.10 eV."]}, "run_times": {"this_property": ["Our DFT code, r²SCAN single point with density of states (14 atoms, 10×10×10 k-mesh, 18×18×18 k-mesh for the density of states, spin-polarised): 31 min on 16 vCPUs (Intel Xeon)."]}}